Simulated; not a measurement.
{"formula": "Sb2F7", "space_group": "P2_1/m", "property": "dielectric response", "method": {"name": "r²SCAN perturbation theory for the field, and r²SCAN+rVV10 finite displacements for the vibrations, at 0 K", "program": "dft", "known_error": "In our tests against measurements, in r²SCAN, electronic permittivities of main-group and closed-shell compounds were typically 4% too high (65 crystals), and static ones from 20 to 40 were 16% off (20, mostly measured at room temperature)."}, "notes": ["The indices and the reflectance, at normal incidence, hold well below the gap and above the vibrations, and the polarisability is by Clausius and Mossotti's relation. A single permittivity is a mean over directions, and the single index and the reflectance follow from the mean electronic permittivity. The principal indices are listed lowest first, and the birefringence is their spread.", "Tensors have x along a and y in the plane of a and b, and a Born tensor is that of the atom at its site's listed position, with a row for each direction of the field. An element's sites are numbered in the structure's order.", "The listed frequencies are harmonic, at Γ and transverse, with each degenerate set given once. Stability away from Γ wasn't calculated.", "The values leave out spin–orbit coupling.", "The remaining notes are on the crystal's structure and ground state.", "The gap of a halide in r²SCAN+rVV10 is typically 25 to 35% too narrow, by our tests."], "values": {"static_permittivity": 21.4, "electronic_permittivity": 2.66, "ionic_permittivity": 18.7, "refractive_index": 1.63, "principal_refractive_indices": [1.558, 1.656, 1.675], "birefringence": 0.116, "reflectance_below_the_gap": 0.057, "electronic_polarisability_Å3_per_formula_unit": 11.3, "static_permittivity_tensor": [[5.79, 0, -2.97], [0, 45.1, 0], [-2.97, 0, 13.2]], "electronic_permittivity_tensor": [[2.5, 0, -0.13], [0, 2.8, 0], [-0.13, 0, 2.67]], "born_charges_e": [{"site": "Sb1", "mean": 4.47, "tensor": [[4.34, 0, -0.04], [0, 4.19, 0], [-0.28, 0, 4.88]]}, {"site": "Sb2", "mean": 3.95, "tensor": [[3.35, 0, -0.37], [0, 4.53, 0], [-0.69, 0, 3.97]]}, {"site": "Sb3", "mean": 4.06, "tensor": [[3.43, -0.25, -0.41], [-0.36, 4.88, 0.06], [-0.19, 0.33, 3.87]]}, {"site": "F1", "mean": -1.05, "tensor": [[-1.02, 0, -0.49], [0, -0.81, 0], [-0.44, 0, -1.32]]}, {"site": "F2", "mean": -0.99, "tensor": [[-0.97, 0, -0.25], [0, -0.71, 0], [-0.38, 0, -1.28]]}, {"site": "F3", "mean": -1.04, "tensor": [[-0.83, 0, -0.33], [0, -0.62, 0], [-0.43, 0, -1.67]]}, {"site": "F4", "mean": -1.45, "tensor": [[-0.65, 0, -0.05], [0, -3.12, 0], [0.01, 0, -0.59]]}, {"site": "F5", "mean": -1.15, "tensor": [[-2.13, 0.32, -0.16], [0.37, -0.77, 0.1], [0.05, 0.06, -0.54]]}, {"site": "F6", "mean": -1.06, "tensor": [[-0.96, 0.34, 0.4], [0.29, -0.93, -0.31], [0.47, -0.45, -1.3]]}, {"site": "F7", "mean": -1.24, "tensor": [[-0.45, -0.24, 0.32], [-0.09, -1.17, 0.85], [-0.02, 0.67, -2.11]]}, {"site": "F8", "mean": -1.05, "tensor": [[-0.83, 0.29, 0.2], [0.33, -1.26, -0.46], [0.27, -0.48, -1.04]]}, {"site": "F9", "mean": -1.51, "tensor": [[-1.16, -0.79, 0.41], [-1.03, -2.47, 0.95], [0.54, 0.82, -0.88]]}], "infrared_active_frequencies_cm-1": [30, 41, 53, 68, 72, 82, 90, 90, 92, 97, 99, 105, 119, 134, 137, 162, 172, 172, 178, 180, 190, 199, 205, 218, 222, 234, 243, 252, 265, 269, 272, 281, 284, 291, 295, 310, 326, 335, 380, 451, 474, 497, 538, 541, 559, 571, 580, 626, 628, 629, 666], "permittivity_that_each_adds": [5.44, 0.45, 0.56, 1.59, 0.08, 1.26, 0.52, 0.11, 0.61, 0.2, 0.02, 2.59, 1.18, 0.2, 1.73, 0.0, 0.21, 0.02, 0.13, 0.08, 0.0, 0.01, 0.01, 0.01, 0.25, 0.0, 0.01, 0.1, 0.01, 0.01, 0.03, 0.04, 0.08, 0.28, 0.05, 0.0, 0.0, 0.06, 0.06, 0.33, 0.0, 0.04, 0.07, 0.01, 0.06, 0.0, 0.05, 0.05, 0.01, 0.04, 0.03], "other_optical_frequencies_cm-1": [35, 37, 45, 52, 57, 61, 66, 71, 78, 78, 90, 91, 93, 101, 104, 110, 142, 149, 156, 158, 162, 170, 185, 197, 198, 205, 229, 231, 238, 251, 262, 266, 276, 280, 283, 288, 292, 295, 315, 322, 325, 405, 446, 461, 503, 540, 542, 547, 554, 583, 618, 631, 649, 662], "highest_polar_longitudinal_frequency_cm-1": 686}, "structure": {"cell": {"a": 4.664, "b": 10.726, "c": 10.687, "beta": 95.44}, "sites": [["Sb", "2e", 0.0788, 0.25, 0.4776], ["Sb", "2e", 0.6478, 0.25, 0.0795], ["Sb", "4f", 0.3055, 0.5608, 0.2274], ["F", "2e", 0.3424, 0.25, 0.624], ["F", "2e", 0.3667, 0.25, 0.935], ["F", "2e", 0.8087, 0.25, 0.3344], ["F", "2e", 0.8511, 0.25, 0.7868], ["F", "4f", 0.0905, 0.0091, 0.7829], ["F", "4f", 0.1367, 0.6246, 0.4476], ["F", "4f", 0.2434, 0.5803, 0.0414], ["F", "4f", 0.2955, 0.1241, 0.4062], ["F", "4f", 0.367, 0.129, 0.1512]], "relaxed_in": "r²SCAN+rVV10", "starting_structure": "a calculated one from the Materials Project"}, "ground_state": {"method": "r²SCAN+rVV10", "program": "dft", "energy_above_hull_meV_per_atom": 0, "magnetic_order": "none"}, "notes_on_the_results": {"notes": ["Of the 18.7 that the ions add to the mean permittivity, 5.44 comes from the vibration at 30 cm⁻¹ (kinetic energy 50% F and 50% Sb), 2.59 from that at 105 cm⁻¹ (63% F and 37% Sb) and 1.73 from that at 137 cm⁻¹ (65% F and 35% Sb). The polar vibrations' mean frequency, weighted by what each adds and taken over inverse squares, is 49 cm⁻¹.", "The lowest optical vibration's kinetic energy is 50% F and 50% Sb, and the highest one's 77% F and 23% Sb.", "The structure's symmetry forbids piezoelectricity."]}, "run_times": {"this_property": ["r²SCAN+rVV10 finite-difference Γ-point phonons with their ground state (36 atoms, 20 k-points): 8.0 min on 16 vCPUs (AMD EPYC).", "r²SCAN DFPT permittivity and Born charges with their ground state (36 atoms, 20 k-points, further k-points of its own for the field's response): 22 s on 16 vCPUs (AMD EPYC).", "Together these used 2.2 vCPU-hours."]}}